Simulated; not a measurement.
{"formula": "MgTiNiPt", "space_group": "F-43m", "property": "optical response and colour of a metal", "method": {"name": "r²SCAN", "program": "dft", "known_error": "In our tests on 21 metals, its reflectance near 633 nm missed the measured one by 4 percentage points in the median, but by 19 to 28 in copper, TiN and AuAl₂, and in an earlier test by 38 in VN."}, "notes": ["The spectrum is that of independent particles, without local fields or spin–orbit coupling. The free electrons' damping isn't calculated, but taken as 0.1 eV. The transitions between bands are smeared by 0.1 eV, and their lifetimes, which would smooth peaks and dips, are left out.", "A reflectance is a flat surface's at normal incidence, and the colour is that of its mirror reflection in daylight. They and ε are means over polarisations. The film is free-standing and has that mean ε, and the sunlight is AM1.5G. The sphere is far smaller than the wavelength, and a value for a range is a mean over photon energy. The dip is the lowest clear local minimum from 390 to 750 nm, and its place is only rough.", "These are the figures of the magnetic order that is given, and can change much with that order. The plasma energy and colour can be far off if the moments are false. Its magnetic order, with its orbitals, has less symmetry than the structure, and so adds to any difference between polarisations. Domains, or warmth, would average that part out.", "The lowest plasmon is taken as the first energy at which ε₁ rises through zero with an ε₂ under 2, or under 5 if that zero is sharp. The strongest peak of energy loss can lie far higher. Over 8 eV ε₁ often grazes zero, so the plasmon can be many eV wide, and another zero could have counted. Its energy hasn't been tested against measurement."], "caution": "The crystal's structure or ground state is in some doubt; see the notes after the results.", "structure": {"cell": {"a": 6.151}, "sites": [["Mg", "4a", 0, 0, 0], ["Ti", "4b", 0.5, 0.5, 0.5], ["Ni", "4c", 0.25, 0.25, 0.25], ["Pt", "4d", 0.75, 0.75, 0.75]], "relaxed_in": "r²SCAN", "starting_structure": "a calculated one from the Alexandria database"}, "values": {"unscreened_plasma_energy_of_free_electrons_eV": 1.83, "least_unscreened_plasma_energy_over_polarisations_eV": 1.77, "lowest_plasmon_eV": 14.02, "interband_onset_eV": null, "reflectance_percent": {"450 nm": 52, "550 nm": 47, "633 nm": 54, "650 nm": 55}, "permittivity_at_633_nm": {"ε1": -1.1, "ε2": 20}, "dip_in_reflectance": {"wavelength_nm": 510, "reflectance_percent": 43}, "interband_ε2": {"0.5 eV": 159, "0.75 eV": 97, "1 eV": 35, "1.25 eV": 23, "1.5 eV": 21, "2 eV": 19, "3 eV": 16, "5 eV": 6.1}, "plasmonic_quality_−ε1/ε2_at_633_nm": 0.06, "colour_CIELAB": {"L*": 75, "a*": 9, "b*": -2, "C*": 9}, "sunlight_absorbed_by_an_opaque_piece_percent": 42, "daylight_through_a_10_nm_film_percent": 29, "absorption_of_a_small_sphere_in_water_um2_per_um3": {"400 to 700 nm": 14, "700 to 1350 nm": 5.8}, "mean_interband_ε2_from_800_to_2500_nm": 62}, "ground_state": {"method": "r²SCAN", "program": "dft", "energy_above_hull_meV_per_atom": 71, "magnetic_order": "antiferromagnetic"}, "notes_on_the_results": {"notes": ["The free electrons' plasma energy is 1.83 eV (1.9 at 43° from a, 1.9 at 35° from b and 1.8 at 55° from b). The mean ε₁ first rises through zero at 0.14 eV, but with an ε₂ of 87 that is too damped to count as a plasmon. The lowest zero that is sharp, or has little loss, is the plasmon at 14.02 eV.", "Up to 8 eV, the mean ε₂ of the transitions between bands has local peaks of 169 at 0.6 eV, 20 at 2.8 eV and 10 at 5.8 eV. It is already over 1 at 0.3 eV, the lowest energy that is looked at, so no onset is given. A clear window, in which it stays under 1 just above the plasmon, is looked for only where the plasmon lies under 5 eV.", "Between 0.5 and 5 eV, a small sphere of it in water absorbs with its most prominent peak at 4.88 eV, where its cross-section for each volume is 73 μm² per μm³ and ε is −1.1 + 6.1i. The sphere's plasmon needs ε₁ near −3.5 and a small ε₂.", "From 1.46 eV to 1.52 eV, ε₁ is negative for one polarisation and positive for another. But to count as hyperbolic it has to be larger in size than ε₂ in both, and no such range is 0.05 eV wide. Within that stretch it comes nearest at 1.49 eV, where ε is −0.43 + 21i at 38° from a and 0.31 + 22i at 55° from a.", "The remaining notes are on the crystal's structure and ground state.", "Only some starts reach its moments, and DFT often gives such a metal moments that the real one lacks, so this one's may not be real."]}, "run_times": {"this_property": ["r²SCAN single point with independent-particle optics (8 atoms, 864 k-points, 126 bands, k·p interpolation between the k-points, spin-polarised): 73 s on 16 vCPUs (AMD EPYC)."]}}